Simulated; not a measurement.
{"material": "amorphous Be₀.₇Nb₀.₃O₁.₄₅ on Si", "family": "amorphous insulators on silicon, germanium and other cubic channels", "design": {"channel": "Si", "host": "Be", "guest": "Nb", "share": 0.3, "nitrogen": 0}, "what": "one periodic stack of amorphous Be₀.₇Nb₀.₃O₁.₄₅ and Si(001), with two interfaces", "formula": "Be37Nb16O93Si88", "method": "A stack is periodic, with two abrupt interfaces on Si(001), and has no native oxide, interlayer, hydrogen or fixed charge. The insulator has just enough extra anions to take the electrons of the faces' cut bonds. The insulator was melted and quenched between the faces by the learned potential PET-MAD, with every mass set to 25 u, under restraints that keep the channel whole, its back bonds free of anions, the anions apart and the film unpolarised. Then r²SCAN relaxed it for up to about eight steps at one k-point, with the channel's inner planes held, and lined up the two sides by the potentials at their atoms. The insulator's edges are medians over 6 cells of the glass alone, which PET-MAD quenched and r²SCAN relaxed. They are from PBE0 with 1/ε∞ of exact exchange, in one snapshot of PET-MAD's zero-point and 300 K vibrations. The channel's edges are HSE06's at r²SCAN's lattice, with the valence edge raised as spin–orbit coupling raises r²SCAN's. The code is our DFT code, but for the channel's lattice and spin–orbit shift and the glass's ε∞, which are VASP's.", "check_against_measurements": {"summary": "This method failed its check, against internal photoemission from one group on 12 channels and photoemission from seven groups on silicon. Between channels, a change in the insulator's conduction edge over the channel's valence edge was 0.68 eV off (root mean square), where 0.5 was allowed and predicting no change gives 0.70. A change of insulator was 0.69 eV off for electrons, against 0.64, and 0.87 for holes, against 0.92. Without silica, both were about twice as far off as predicting no change. Against internal photoemission, the conduction edges of insulators other than silica lay 0.5 eV too low on silicon, on average, and 0.5 eV too high on germanium. Barriers for holes were 0.7 eV too high on average, and Al₂O₃'s and HfO₂'s on silicon 0.9 to 2.3 eV too high. Nine of the alloy channels weren't compared, SiGe among them. The channel's gap, which the barrier for electrons subtracts, is unchecked, as are the density, the permittivity and the bonds.", "properties": {}}, "caveats": ["The potential feels no long-range field, and it sets where the ions near the interface end up, and so the interface's dipole. Melting eight pairs again in r²SCAN moved their mean barriers by up to 0.7 eV, and the standard errors leave that out.", "A stack has a gap if r²SCAN gives it over 0.3 eV at its one k-point. The others are averaged in, and the mean is unsound if they are the majority.", "By our own rule, a cell is partly crystallised if its cations' strongest Bragg peak is over half a perfect crystal's. Glassy ones have 0.15 to 0.4 of it, and some lie between.", "The hybrid's gaps of these glasses can miss those of real films by about 2 eV either way. Silica's is 9.9 eV against a measured 8.9 (Afanas'ev and Stesmans, 2000)."], "this_stack": {"electron_barrier_ev": null, "hole_barrier_ev": null, "r2scan_gap_at_one_k_point_ev": 0.28}, "mean_of_all_stacks": {"electron_barrier_ev": null, "hole_barrier_ev": null, "percent_with_a_gap": 20.0}, "partly_crystallised": false, "strongest_bragg_peak_of_the_cations": 0.146, "mean_atom_of_the_channel_faces": {"bonds_to_insulator_anions": 2.0, "bonds_to_insulator_cations": 0.062, "bonds_along_the_face": 0.125, "share_with_under_four_bonds": 0.0}, "largest_force_left_ev_angstrom": 0.101, "quench_ps": 15.3, "structure_from_learned_potential": {"lattice_angstrom": [[10.88, 0.0, 0.0], [0.0, 10.88, 0.0], [0.0, 0.0, 29.397]], "sites_fractional": [["Si", 0.0256, 0.0355, 0.4702], ["Si", 0.2357, 0.2311, 0.4563], ["Si", 0.9743, 0.4566, 0.4647], ["Si", 0.2725, 0.7566, 0.4754], ["Si", 0.5207, 0.0207, 0.4513], ["Si", 0.773, 0.242, 0.4653], ["Si", 0.5324, 0.5121, 0.4677], ["Si", 0.7356, 0.7209, 0.4638], ["Si", 0.1229, 0.3737, 0.4148], ["Si", 0.3692, 0.12, 0.4103], ["Si", 0.1356, 0.8783, 0.426], ["Si", 0.3796, 0.6227, 0.4229], ["Si", 0.6367, 0.3701, 0.42], ["Si", 0.8856, 0.1194, 0.4158], ["Si", 0.6305, 0.8645, 0.4157], ["Si", 0.8777, 0.6137, 0.4191], ["Si", 0.9997, 0.2492, 0.3687], ["Si", 0.2417, 0.9925, 0.3695], ["Si", 0.0045, 0.7519, 0.3757], ["Si", 0.2533, 0.5036, 0.3725], ["Si", 0.5028, 0.2548, 0.3709], ["Si", 0.753, 0.9972, 0.3707], ["Si", 0.4967, 0.7458, 0.3713], ["Si", 0.7507, 0.4981, 0.3706], ["Si", 0.125, 0.125, 0.3238], ["Si", 0.375, 0.375, 0.3238], ["Si", 0.125, 0.625, 0.3238], ["Si", 0.375, 0.875, 0.3238], ["Si", 0.625, 0.125, 0.3238], ["Si", 0.875, 0.375, 0.3238], ["Si", 0.625, 0.625, 0.3238], ["Si", 0.875, 0.875, 0.3238], ["Si", 0.0, 0.0, 0.2776], ["Si", 0.25, 0.25, 0.2776], ["Si", 0.0, 0.5, 0.2776], ["Si", 0.25, 0.75, 0.2776], ["Si", 0.5, 0.0, 0.2776], ["Si", 0.75, 0.25, 0.2776], ["Si", 0.5, 0.5, 0.2776], ["Si", 0.75, 0.75, 0.2776], ["Si", 0.125, 0.375, 0.2313], ["Si", 0.375, 0.125, 0.2313], ["Si", 0.125, 0.875, 0.2313], ["Si", 0.375, 0.625, 0.2313], ["Si", 0.625, 0.375, 0.2313], ["Si", 0.875, 0.125, 0.2313], ["Si", 0.625, 0.875, 0.2313], ["Si", 0.875, 0.625, 0.2313], ["Si", 0.0, 0.25, 0.185], ["Si", 0.25, 0.0, 0.185], ["Si", 0.0, 0.75, 0.185], ["Si", 0.25, 0.5, 0.185], ["Si", 0.5, 0.25, 0.185], ["Si", 0.75, 0.0, 0.185], ["Si", 0.5, 0.75, 0.185], ["Si", 0.75, 0.5, 0.185], ["Si", 0.125, 0.125, 0.1388], ["Si", 0.375, 0.375, 0.1388], ["Si", 0.125, 0.625, 0.1388], ["Si", 0.375, 0.875, 0.1388], ["Si", 0.625, 0.125, 0.1388], ["Si", 0.875, 0.375, 0.1388], ["Si", 0.625, 0.625, 0.1388], ["Si", 0.875, 0.875, 0.1388], ["Si", 0.9942, 0.0029, 0.0934], ["Si", 0.2453, 0.258, 0.0919], ["Si", 0.9974, 0.4948, 0.0913], ["Si", 0.2485, 0.7527, 0.096], ["Si", 0.5015, 0.9987, 0.0929], ["Si", 0.753, 0.2538, 0.0928], ["Si", 0.4954, 0.5054, 0.0913], ["Si", 0.7438, 0.7544, 0.0892], ["Si", 0.1147, 0.3686, 0.0403], ["Si", 0.3834, 0.1371, 0.0517], ["Si", 0.1031, 0.8547, 0.0547], ["Si", 0.3635, 0.6364, 0.0466], ["Si", 0.6359, 0.3897, 0.0487], ["Si", 0.8741, 0.1251, 0.0457], ["Si", 0.6117, 0.8774, 0.0399], ["Si", 0.8699, 0.6196, 0.0465], ["Si", 0.0279, 0.1964, 0.994], ["Si", 0.2866, 0.0467, 0.9903], ["Si", 0.0267, 0.7123, 0.0039], ["Si", 0.1957, 0.5508, 0.0074], ["Si", 0.5265, 0.2476, 0.007], ["Si", 0.7251, 0.0302, 0.9987], ["Si", 0.4372, 0.7926, 0.9957], ["Si", 0.7459, 0.5065, 0.9928], ["O", 0.2059, 0.4472, 0.7385], ["O", 0.8033, 0.0008, 0.952], ["O", 0.9321, 0.4511, 0.5898], ["Be", 0.4513, 0.0678, 0.9109], ["Be", 0.5969, 0.0217, 0.7957], ["O", 0.3765, 0.91, 0.7339], ["Nb", 0.9737, 0.5501, 0.8563], ["O", 0.3979, 0.1576, 0.7242], ["O", 0.4976, 0.5511, 0.7942], ["Be", 0.7482, 0.8144, 0.5519], ["O", 0.0344, 0.4967, 0.5142], ["O", 0.7492, 0.1663, 0.5177], ["O", 0.0076, 0.6843, 0.5736], ["O", 0.1819, 0.0866, 0.8756], ["O", 0.8089, 0.3646, 0.6632], ["O", 0.695, 0.4059, 0.7538], ["O", 0.4512, 0.3638, 0.752], ["Be", 0.0382, 0.802, 0.5994], ["Be", 0.4271, 0.2178, 0.7733], ["O", 0.5614, 0.7681, 0.6392], ["Be", 0.9145, 0.5927, 0.5961], ["Nb", 0.404, 0.6662, 0.6398], ["O", 0.9103, 0.4152, 0.8823], ["O", 0.93, 0.0243, 0.8869], ["O", 0.1558, 0.0008, 0.7829], ["O", 0.2799, 0.6739, 0.7769], ["Be", 0.0686, 0.634, 0.5302], ["O", 0.9817, 0.8173, 0.6483], ["Nb", 0.2349, 0.388, 0.6218], ["Be", 0.4405, 0.8939, 0.8485], ["Be", 0.27, 0.18, 0.6971], ["Be", 0.835, 0.6684, 0.7749], ["O", 0.3152, 0.8084, 0.6351], ["Nb", 0.2714, 0.973, 0.6096], ["O", 0.1395, 0.0891, 0.9897], ["Nb", 0.0655, 0.9939, 0.8417], ["Nb", 0.9642, 0.8552, 0.7071], ["O", 0.4491, 0.9691, 0.5865], ["O", 0.5462, 0.0153, 0.6777], ["Nb", 0.7752, 0.2902, 0.7212], ["Nb", 0.0071, 0.1459, 0.7553], ["O", 0.2981, 0.2818, 0.5034], ["O", 0.8824, 0.3452, 0.4817], ["Be", 0.8596, 0.1187, 0.9201], ["Nb", 0.1949, 0.2496, 0.8478], ["Be", 0.6607, 0.4011, 0.6479], ["O", 0.9303, 0.5815, 0.7965], ["Be", 0.0988, 0.3552, 0.7128], ["O", 0.9316, 0.9857, 0.7947], ["O", 0.2721, 0.055, 0.6642], ["O", 0.9586, 0.3136, 0.7327], ["O", 0.8027, 0.7829, 0.5061], ["Be", 0.5066, 0.4593, 0.5734], ["O", 0.2536, 0.5228, 0.9573], ["O", 0.2653, 0.5574, 0.6263], ["Be", 0.2045, 0.2128, 0.5394], ["Be", 0.7975, 0.0407, 0.7923], ["O", 0.8372, 0.7301, 0.7242], ["O", 0.7544, 0.6959, 0.5938], ["O", 0.828, 0.1737, 0.7722], ["Be", 0.632, 0.9362, 0.8649], ["Nb", 0.6294, 0.9449, 0.6156], ["O", 0.1495, 0.2117, 0.7238], ["O", 0.9731, 0.0277, 0.7077], ["O", 0.7357, 0.727, 0.8042], ["O", 0.3841, 0.5571, 0.8703], ["O", 0.3104, 0.8715, 0.8318], ["O", 0.5031, 0.957, 0.8895], ["O", 0.6078, 0.1441, 0.4569], ["Be", 0.7238, 0.7058, 0.8587], ["Be", 0.4196, 0.0242, 0.7038], ["O", 0.0434, 0.1904, 0.8193], ["O", 0.5961, 0.8188, 0.5573], ["O", 0.323, 0.8984, 0.9915], ["O", 0.0394, 0.8384, 0.8665], ["O", 0.3717, 0.8199, 0.5085], ["Be", 0.8268, 0.0497, 0.5367], ["O", 0.9494, 0.0168, 0.516], ["O", 0.5098, 0.2109, 0.5441], ["O", 0.6335, 0.1268, 0.6122], ["Be", 0.6607, 0.8334, 0.7869], ["O", 0.9588, 0.2153, 0.945], ["O", 0.8655, 0.6748, 0.8813], ["O", 0.474, 0.7383, 0.9476], ["O", 0.1332, 0.3134, 0.5702], ["O", 0.0792, 0.3914, 0.6592], ["O", 0.6947, 0.9556, 0.7584], ["O", 0.9637, 0.7859, 0.9599], ["Be", 0.6833, 0.9913, 0.7054], ["O", 0.115, 0.6166, 0.8888], ["O", 0.7282, 0.845, 0.8859], ["Nb", 0.756, 0.6792, 0.6616], ["Be", 0.4525, 0.2922, 0.7027], ["Nb", 0.26, 0.8511, 0.7718], ["Be", 0.6008, 0.7, 0.588], ["Be", 0.4135, 0.3281, 0.5307], ["O", 0.6306, 0.6214, 0.4815], ["O", 0.8955, 0.5869, 0.6519], ["O", 0.1044, 0.8055, 0.7351], ["O", 0.3724, 0.3798, 0.5801], ["O", 0.61, 0.3682, 0.8328], ["O", 0.4927, 0.1986, 0.8938], ["O", 0.5383, 0.1508, 0.7977], ["O", 0.1691, 0.6886, 0.5037], ["Nb", 0.6301, 0.2181, 0.8558], ["Be", 0.0233, 0.4039, 0.5563], ["O", 0.4104, 0.6004, 0.6991], ["O", 0.6198, 0.1365, 0.9873], ["O", 0.5073, 0.01, 0.5087], ["O", 0.6056, 0.64, 0.8767], ["O", 0.6544, 0.5508, 0.6675], ["Nb", 0.8929, 0.853, 0.9067], ["Be", 0.5801, 0.6578, 0.9292], ["O", 0.3207, 0.3041, 0.6678], ["O", 0.7662, 0.2228, 0.8991], ["O", 0.3508, 0.1042, 0.945], ["O", 0.613, 0.3819, 0.5974], ["O", 0.2838, 0.1075, 0.5637], ["O", 0.4954, 0.5994, 0.5884], ["Be", 0.3865, 0.2536, 0.9301], ["Be", 0.6155, 0.1559, 0.6658], ["Be", 0.5967, 0.2473, 0.5855], ["O", 0.7388, 0.8929, 0.6654], ["O", 0.5536, 0.8854, 0.8159], ["Be", 0.9342, 0.4271, 0.6429], ["O", 0.3153, 0.2344, 0.8084], ["O", 0.8234, 0.4073, 0.9659], ["O", 0.274, 0.3183, 0.9035], ["O", 0.7306, 0.1286, 0.697], ["Be", 0.5717, 0.4257, 0.7822], ["O", 0.5829, 0.2952, 0.6794], ["Be", 0.4779, 0.8799, 0.5346], ["Be", 0.859, 0.3309, 0.9234], ["Nb", 0.3478, 0.5276, 0.7524], ["O", 0.4952, 0.4441, 0.5153], ["Be", 0.4272, 0.089, 0.5515], ["O", 0.45, 0.3196, 0.9692], ["Be", 0.6037, 0.1417, 0.5105], ["Nb", 0.245, 0.5019, 0.8943], ["O", 0.7667, 0.9564, 0.5723], ["O", 0.1265, 0.9111, 0.59], ["Be", 0.5095, 0.5827, 0.8456], ["O", 0.7036, 0.0486, 0.8372], ["O", 0.1411, 0.4229, 0.8443], ["O", 0.1336, 0.1432, 0.486], ["O", 0.6638, 0.6028, 0.9662]]}, "structure_after_r2scan": {"lattice_angstrom": [[10.88, 0.0, 0.0], [0.0, 10.88, 0.0], [0.0, 0.0, 29.397]], "sites_fractional": [["Si", 0.0264, 0.0365, 0.4678], ["Si", 0.2377, 0.2322, 0.4538], ["Si", 0.9783, 0.4577, 0.4626], ["Si", 0.2711, 0.755, 0.4695], ["Si", 0.5208, 0.0234, 0.4497], ["Si", 0.7781, 0.2457, 0.4636], ["Si", 0.5346, 0.5129, 0.4658], ["Si", 0.7359, 0.7222, 0.4623], ["Si", 0.1248, 0.3745, 0.4132], ["Si", 0.3697, 0.1205, 0.4087], ["Si", 0.1358, 0.8802, 0.4246], ["Si", 0.3806, 0.6188, 0.4212], ["Si", 0.6386, 0.3708, 0.4197], ["Si", 0.8863, 0.1197, 0.4147], ["Si", 0.6299, 0.8651, 0.4151], ["Si", 0.88, 0.6157, 0.4187], ["Si", 0.0001, 0.2495, 0.3679], ["Si", 0.2418, 0.9932, 0.3684], ["Si", 0.0055, 0.7528, 0.3747], ["Si", 0.2541, 0.5035, 0.3708], ["Si", 0.5047, 0.2558, 0.3703], ["Si", 0.7526, 0.9977, 0.3701], ["Si", 0.4966, 0.7455, 0.3706], ["Si", 0.7521, 0.4992, 0.3703], ["Si", 0.125, 0.125, 0.3238], ["Si", 0.375, 0.375, 0.3238], ["Si", 0.125, 0.625, 0.3238], ["Si", 0.375, 0.875, 0.3238], ["Si", 0.625, 0.125, 0.3238], ["Si", 0.875, 0.375, 0.3238], ["Si", 0.625, 0.625, 0.3238], ["Si", 0.875, 0.875, 0.3238], ["Si", 0.0, 0.0, 0.2776], ["Si", 0.25, 0.25, 0.2776], ["Si", 0.0, 0.5, 0.2776], ["Si", 0.25, 0.75, 0.2776], ["Si", 0.5, 0.0, 0.2776], ["Si", 0.75, 0.25, 0.2776], ["Si", 0.5, 0.5, 0.2776], ["Si", 0.75, 0.75, 0.2776], ["Si", 0.125, 0.375, 0.2313], ["Si", 0.375, 0.125, 0.2313], ["Si", 0.125, 0.875, 0.2313], ["Si", 0.375, 0.625, 0.2313], ["Si", 0.625, 0.375, 0.2313], ["Si", 0.875, 0.125, 0.2313], ["Si", 0.625, 0.875, 0.2313], ["Si", 0.875, 0.625, 0.2313], ["Si", 0.0, 0.25, 0.185], ["Si", 0.25, 0.0, 0.185], ["Si", 0.0, 0.75, 0.185], ["Si", 0.25, 0.5, 0.185], ["Si", 0.5, 0.25, 0.185], ["Si", 0.75, 0.0, 0.185], ["Si", 0.5, 0.75, 0.185], ["Si", 0.75, 0.5, 0.185], ["Si", 0.125, 0.125, 0.1388], ["Si", 0.375, 0.375, 0.1388], ["Si", 0.125, 0.625, 0.1388], ["Si", 0.375, 0.875, 0.1388], ["Si", 0.625, 0.125, 0.1388], ["Si", 0.875, 0.375, 0.1388], ["Si", 0.625, 0.625, 0.1388], ["Si", 0.875, 0.875, 0.1388], ["Si", 0.9935, 0.0048, 0.0926], ["Si", 0.2462, 0.2567, 0.0914], ["Si", 0.9977, 0.494, 0.0909], ["Si", 0.25, 0.7518, 0.0956], ["Si", 0.5017, 0.9982, 0.0925], ["Si", 0.7521, 0.2554, 0.0923], ["Si", 0.496, 0.5049, 0.0911], ["Si", 0.7442, 0.7537, 0.0887], ["Si", 0.1159, 0.3678, 0.0393], ["Si", 0.3842, 0.1362, 0.051], ["Si", 0.0996, 0.8513, 0.055], ["Si", 0.3645, 0.6352, 0.0459], ["Si", 0.6348, 0.3901, 0.0472], ["Si", 0.8726, 0.1259, 0.045], ["Si", 0.6116, 0.8765, 0.039], ["Si", 0.8724, 0.6209, 0.0457], ["Si", 0.0275, 0.1951, 0.9938], ["Si", 0.2871, 0.0457, 0.9899], ["Si", 0.0299, 0.7106, 0.0027], ["Si", 0.1984, 0.5491, 0.0065], ["Si", 0.5266, 0.2457, 0.0064], ["Si", 0.724, 0.0299, 0.9983], ["Si", 0.4381, 0.7917, 0.9954], ["Si", 0.7465, 0.5054, 0.9921], ["O", 0.2086, 0.4478, 0.7368], ["O", 0.8021, 0.9971, 0.951], ["O", 0.9478, 0.4452, 0.5893], ["Be", 0.4527, 0.0664, 0.9107], ["Be", 0.5985, 0.022, 0.7947], ["O", 0.3825, 0.9118, 0.7325], ["Nb", 0.9705, 0.5452, 0.8556], ["O", 0.3979, 0.1573, 0.7224], ["O", 0.5001, 0.5505, 0.7923], ["Be", 0.7416, 0.8179, 0.55], ["O", 0.0401, 0.4955, 0.5124], ["O", 0.7514, 0.1705, 0.516], ["O", 0.0198, 0.6821, 0.5725], ["O", 0.183, 0.0835, 0.8741], ["O", 0.8141, 0.3645, 0.6611], ["O", 0.6975, 0.4053, 0.7526], ["O", 0.4538, 0.3627, 0.7505], ["Be", 0.0416, 0.8056, 0.5962], ["Be", 0.4267, 0.2193, 0.7721], ["O", 0.5446, 0.7776, 0.6364], ["Be", 0.9494, 0.5829, 0.5982], ["Nb", 0.3963, 0.6707, 0.6376], ["O", 0.9021, 0.4113, 0.8805], ["O", 0.9311, 0.0216, 0.886], ["O", 0.1553, 0.996, 0.7817], ["O", 0.2861, 0.6763, 0.774], ["Be", 0.0747, 0.6324, 0.5276], ["O", 0.981, 0.8211, 0.6447], ["Nb", 0.2389, 0.3843, 0.6195], ["Be", 0.4429, 0.8921, 0.8476], ["Be", 0.2703, 0.1791, 0.6946], ["Be", 0.8386, 0.67, 0.7736], ["O", 0.3034, 0.8098, 0.6311], ["Nb", 0.2667, 0.9791, 0.6065], ["O", 0.1389, 0.0869, 0.9884], ["Nb", 0.0654, 0.9905, 0.8407], ["Nb", 0.9727, 0.8537, 0.7045], ["O", 0.4512, 0.9841, 0.5907], ["O", 0.5533, 0.0219, 0.678], ["Nb", 0.7783, 0.2907, 0.7196], ["Nb", 0.0088, 0.1456, 0.7545], ["O", 0.3019, 0.2835, 0.5007], ["O", 0.8862, 0.3472, 0.4806], ["Be", 0.8603, 0.1144, 0.92], ["Nb", 0.1962, 0.2474, 0.8476], ["Be", 0.6659, 0.4039, 0.6463], ["O", 0.9321, 0.5821, 0.7955], ["Be", 0.1034, 0.3529, 0.7118], ["O", 0.9317, 0.9856, 0.794], ["O", 0.2514, 0.0668, 0.6586], ["O", 0.9615, 0.3124, 0.7309], ["O", 0.7998, 0.7845, 0.5054], ["Be", 0.5094, 0.4619, 0.5718], ["O", 0.2575, 0.5263, 0.9559], ["O", 0.2613, 0.5543, 0.6234], ["Be", 0.2082, 0.2106, 0.5356], ["Be", 0.7989, 0.0414, 0.7912], ["O", 0.8463, 0.7331, 0.723], ["O", 0.7439, 0.7118, 0.5944], ["O", 0.8296, 0.1751, 0.7714], ["Be", 0.6338, 0.9367, 0.864], ["Nb", 0.6259, 0.9484, 0.6138], ["O", 0.1523, 0.2111, 0.7235], ["O", 0.9745, 0.0256, 0.7074], ["O", 0.7367, 0.7266, 0.8024], ["O", 0.3771, 0.5588, 0.866], ["O", 0.3124, 0.8716, 0.8304], ["O", 0.5053, 0.9568, 0.8882], ["O", 0.6077, 0.146, 0.4559], ["Be", 0.7233, 0.7046, 0.8574], ["Be", 0.4379, 0.0261, 0.708], ["O", 0.0458, 0.1876, 0.8179], ["O", 0.5888, 0.8215, 0.555], ["O", 0.3224, 0.8968, 0.99], ["O", 0.0351, 0.8341, 0.8639], ["O", 0.3737, 0.8144, 0.5025], ["Be", 0.8272, 0.0519, 0.5342], ["O", 0.9491, 0.0177, 0.5137], ["O", 0.5132, 0.2112, 0.5429], ["O", 0.6387, 0.1311, 0.6118], ["Be", 0.6625, 0.8339, 0.7853], ["O", 0.9589, 0.2123, 0.9439], ["O", 0.8637, 0.6722, 0.8805], ["O", 0.475, 0.7386, 0.9467], ["O", 0.139, 0.3086, 0.5677], ["O", 0.0833, 0.3826, 0.6581], ["O", 0.6968, 0.9577, 0.7573], ["O", 0.9692, 0.7835, 0.9579], ["Be", 0.6907, 0.9918, 0.7039], ["O", 0.1094, 0.6113, 0.8889], ["O", 0.7293, 0.8438, 0.8829], ["Nb", 0.7667, 0.6814, 0.6582], ["Be", 0.4555, 0.2931, 0.7007], ["Nb", 0.2649, 0.8518, 0.7701], ["Be", 0.5912, 0.708, 0.5886], ["Be", 0.417, 0.3286, 0.5285], ["O", 0.6302, 0.6237, 0.48], ["O", 0.9068, 0.5897, 0.6495], ["O", 0.1164, 0.8052, 0.7297], ["O", 0.3756, 0.3791, 0.5785], ["O", 0.6107, 0.3669, 0.8315], ["O", 0.492, 0.1969, 0.8921], ["O", 0.5383, 0.1504, 0.7958], ["O", 0.1676, 0.691, 0.4992], ["Nb", 0.6302, 0.217, 0.8549], ["Be", 0.0313, 0.3984, 0.5529], ["O", 0.4101, 0.5985, 0.696], ["O", 0.6197, 0.1355, 0.9851], ["O", 0.5043, 0.0082, 0.5073], ["O", 0.603, 0.6401, 0.875], ["O", 0.6634, 0.5548, 0.6654], ["Nb", 0.8922, 0.8502, 0.906], ["Be", 0.5805, 0.6574, 0.9283], ["O", 0.3269, 0.3058, 0.6666], ["O", 0.7651, 0.2178, 0.8983], ["O", 0.3504, 0.1026, 0.9438], ["O", 0.6161, 0.3846, 0.5961], ["O", 0.2866, 0.1047, 0.5584], ["O", 0.4926, 0.6009, 0.5881], ["Be", 0.3865, 0.2514, 0.9298], ["Be", 0.6226, 0.1581, 0.6649], ["Be", 0.6004, 0.2491, 0.5842], ["O", 0.7356, 0.8907, 0.6641], ["O", 0.5545, 0.8858, 0.8139], ["Be", 0.9426, 0.4127, 0.6414], ["O", 0.3149, 0.2355, 0.8071], ["O", 0.8213, 0.4035, 0.965], ["O", 0.2748, 0.3175, 0.9027], ["O", 0.7396, 0.1294, 0.695], ["Be", 0.5739, 0.425, 0.7809], ["O", 0.5886, 0.2965, 0.6786], ["Be", 0.4822, 0.871, 0.5249], ["Be", 0.8577, 0.3274, 0.9231], ["Nb", 0.3511, 0.5275, 0.7505], ["O", 0.4978, 0.4457, 0.5141], ["Be", 0.4314, 0.0871, 0.55], ["O", 0.4515, 0.3181, 0.9678], ["Be", 0.6073, 0.147, 0.5089], ["Nb", 0.2435, 0.5009, 0.8937], ["O", 0.7599, 0.9606, 0.5694], ["O", 0.1233, 0.9165, 0.5849], ["Be", 0.5065, 0.5837, 0.8439], ["O", 0.7036, 0.0489, 0.8356], ["O", 0.136, 0.4178, 0.8444], ["O", 0.1341, 0.1456, 0.4834], ["O", 0.6684, 0.6021, 0.9636]]}, "definitions": "The barrier for holes is the channel's valence edge less the insulator's, and that for electrons is the insulator's conduction edge less the channel's. By our own rule, the glass's valence edge passes over one filled level for every 20 anions, which in oxides usually puts it 0.2 to 0.7 eV under the highest, and with nitrogen can put it further. Its conduction edge passes over up to as many empty levels that are spread over fewer than ten atoms.", "notes_on_the_results": {"why_null": "Most of this design's stacks have no gap, so charge can cross their interfaces and pin the line-up. The mean barriers are left null, as are those of each stack with no gap."}, "run_times": ["r²SCAN and HSE06 on the channel's crystal in our DFT code (8 atoms): 26 s on 16 vCPUs (Intel Xeon).", "melt, quench and vibrations of the glass with PET-MAD, 6 runs (130 atoms): 1,190 to 4,133 s each on 4 vCPUs (AMD EPYC, Intel Xeon).", "r²SCAN relaxation of the glass in our DFT code, 6 runs (130 atoms): 104 to 1,177 s each on 16 vCPUs (AMD EPYC, Intel Xeon).", "levels of the glass in our DFT code, once with HSE06 and twice with dielectric-dependent PBE0, 6 runs (130 atoms): 264 to 456 s each on 16 vCPUs (AMD EPYC, Intel Xeon).", "melt and quench of the insulator on the channel with PET-MAD, 10 runs (234 atoms): 614 to 2,981 s each on 16 vCPUs (AMD EPYC, Intel Xeon).", "r²SCAN relaxation of the stack in our DFT code, 10 runs (234 atoms): 98 to 318 s each on 16 vCPUs (AMD EPYC, Intel Xeon)."]}